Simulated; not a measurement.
{"formula": "Ti4FeRu3", "space_group": "Pmmm", "property": "electric field gradients and quadrupole couplings", "method": {"name": "r²SCAN", "program": "dft", "known_error": "In our tests on 74 crystals, none a known magnet or with a U, 83 quadrupole couplings lay typically 10% from the measured ones, but small ones can be far off, and in four salts with nearly degenerate d orbitals Fe's Mössbauer splittings were mostly 1.6 to 3 times too large."}, "notes": ["The gradients are those of the magnetic state, whose order, uneven filling of the orbitals or slight distortion can give a site a gradient or an asymmetry that the structure's symmetry forbids. An NQR line leaves out the hyperfine field of that order, which would split it.", "The remaining notes are on the crystal's structure and ground state.", "r²SCAN puts the magnetic metals Cr, Fe and Co too low in energy beside many of their compounds, so one that has been made can seem unstable, most of all where that element is among its competing phases.", "A non-collinear magnetic order, of which none was calculated, may be lower.", "r²SCAN can give a metal moments that are too large, or that the real one lacks, and can choose the wrong order."], "caution": "Some of these results are doubtful; see the notes after them.", "structure": {"cell": {"a": 3.054, "b": 4.299, "c": 8.582}, "sites": [["Ti", "1a", 0, 0, 0], ["Ti", "1c", 0, 0, 0.5], ["Ti", "2r", 0, 0.5, 0.2433], ["Fe", "1f", 0.5, 0.5, 0], ["Ru", "1h", 0.5, 0.5, 0.5], ["Ru", "2s", 0.5, 0, 0.2475]], "relaxed_in": "r²SCAN", "starting_structure": "a calculated one from the Alexandria database"}, "values": {"sites": null}, "ground_state": {"method": "r²SCAN", "program": "dft", "energy_above_hull_meV_per_atom": 11, "magnetic_order": "antiferromagnetic"}, "notes_on_the_results": {"notes": ["The gradients are for atoms at rest. Vzz is the tensor's principal value of largest size, in 10²¹ V/m², and η its asymmetry. C_Q is the size of eQVzz/h, for ⁴⁹Ti, which has spin 7/2 and Q = +247 mb (Stone, IAEA, INDC(NDS)-0833, 2021). A site's number counts its element's sites in the structure's order. None is given as a value, since a gradient at Ti didn't settle.", "At Ti1, Vzz = +0.76 along b and η = 0.92, so ⁴⁹Ti has C_Q = 4.56 MHz and its highest NQR line at 0.889 MHz. A coarser mesh of k-points changes it by 7%.", "The gradient at Ti2 didn't settle, since its Vzz of about −0.14 changes by 0.08 on a coarser mesh of k-points.", "At Ti3, Vzz = +0.33 along c and η = 0.56, so ⁴⁹Ti has C_Q = 1.99 MHz and its highest NQR line at 0.413 MHz. A coarser mesh of k-points changes it by 22%.", "Vzz at other sites: Fe −0.45, Ru1 +1.18, Ru2 −0.16 (with η = 0.96, so of unsure sign). Vzz at Ru2 is unsure, since it changes much with the k-points.", "At another element's site that isn't called unsure, a coarser mesh of k-points may change the gradient by up to a quarter, or by 0.04 × 10²¹ V/m² where it is small."]}, "run_times": {"this_property": ["r²SCAN single point with electric field gradients, 2 runs (16 atoms, spin-polarised): 2.0 min (864 k-points) and 6.1 min (352 k-points) on 16 vCPUs (AMD EPYC)."]}}